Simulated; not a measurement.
{"formula": "Sr2In2O5", "space_group": "C2/m", "property": "surface energy and band edges", "of": {"face": "(2 0 -1)", "termination": "half a plane of O, with Sr at 0.14 Å beneath it as cut"}, "method": {"name": "r²SCAN on a slab, with HSE06 for the band edges that are marked so", "program": "dft", "known_error": "In our tests on ten faces, ionisation energies were on average 0.4 eV off in HSE06 and 0.8 in r²SCAN, and up to 1.1 and 1.7 too low (MgO), and seven faces' affinities 0.3 and 0.4 eV off on average, and up to 0.9 and 1.2; the surface energy is untested."}, "notes": ["The band edges are the crystal's own, and leave out the face's states in the gap.", "The cut leaves half of one plane on each side, and a face that ends in a whole plane can have very different values.", "The cut breaks 24.5 Sr–O (2.45 to 2.60 Å) and 4.1 In–O (2.28 Å) bonds per nm², for the two new faces together.", "The slab is bare and stoichiometric. A learned potential (PET-OMat) chose its cut and starting positions, from which r²SCAN relaxed it, with its middle held. A reconstruction may have been missed.", "The remaining notes are on the crystal's structure and ground state.", "The gap of an oxide of Zn, Cd, In or tetravalent Sn in r²SCAN is often half the real one."], "caution": "Some of these results are doubtful; see the notes after them.", "structure": {"cell": {"a": 11.621, "b": 4.124, "c": 6.694, "beta": 123.84}, "sites": [["Sr", "4i", 0.3756, 0, 0.7252], ["In", "4i", 0.1117, 0, 0.8079], ["O", "2a", 0, 0, 0], ["O", "4i", 0.122, 0, 0.4998], ["O", "4i", 0.3497, 0, 0.0836]], "relaxed_in": "r²SCAN", "starting_structure": "a calculated one from the Alexandria database", "slab": {"atoms": 72, "thickness_A": 21.8, "surface_cell": {"a": 4.12, "b": 11.87, "gamma": 90.0}}}, "values": {"surface_energy_J_per_m2": 0.85, "ionisation_energy_eV": 3.44, "electron_affinity_eV": 1.23, "ionisation_energy_hse06_eV": 4.0, "electron_affinity_hse06_eV": 0.96, "gap_at_face_eV": 2.03, "empty_surface_states_below_conduction_bottom_eV": 0.19, "tensile_surface_stress_averaged_over_directions_N_per_m": 1.5, "outer_atoms_move_out_from_slab_middle_A": {"O": -0.16}}, "ground_state": {"method": "r²SCAN", "program": "dft", "energy_above_hull_meV_per_atom": 87, "magnetic_order": "none"}, "notes_on_the_results": {"notes": ["Relaxing forms new Sr–O bonds of 2.36 Å in place of severed ones.", "It moves Sr atoms by up to 1.8 Å, so the values are of a face that has rearranged, and may no longer end as it was cut.", "The lowest of the face's empty states lies only 1.41 eV under the vacuum level, and so may reach well outside the face.", "The surface stress isn't converged with thickness: a thinner slab gives 1.8 N/m.", "The remaining notes are on the crystal's structure and ground state.", "Another structure of this formula, a measured one (COD 2002271) in space group Ima2, lies 41 meV per atom below the crystal."]}, "run_times": {"this_property": ["The learned potential PET-OMat, first guess at the structure, which DFT may not use (9 atoms): 7 s on 4 vCPUs (AMD EPYC).", "The learned potential PET-OMat, screening and relaxations of candidate slabs, 3 runs (at most 128 atoms): from 27 s (1 face) to 3.6 min (15 faces) on 16 vCPUs (Intel Xeon), summing to 4.9 min.", "r²SCAN relaxation in a fixed cell, 6 runs (cell with vacuum): from 11 s (45 atoms, 12 k-points, 4 steps) to 52 s (54 atoms, 8 k-points, 6 steps) on 16 vCPUs, summing to 2.8 min.", "r²SCAN single point, 6 runs: from 7 s (9 atoms, 75 k-points) to 49 s (45 atoms, 4 k-points, cell with vacuum) on 4 vCPUs (Intel Xeon), summing to 2.6 min.", "r²SCAN single point, 6 runs (cell with vacuum): from 7 s (45 atoms, 15 k-points) to 28 s (54 atoms, 6 k-points) on 16 vCPUs, summing to 1.7 min.", "r²SCAN single point with band energies, 3 runs (cell with vacuum): from 28 s (72 atoms, 9 k-points, bands at 17 k-points) to 44 s (45 atoms, 15 k-points, bands at 26 k-points) on 16 vCPUs, summing to 1.8 min.", "r²SCAN single point with band energies, 2 runs (9 atoms, bands at 1 k-point): 7 s (45 k-points) and 8 s (72 k-points) on 4 vCPUs (Intel Xeon).", "HSE06 single point with band energies (9 atoms, 72 k-points, bands at 3 k-points): 6 s on 16 vCPUs (AMD EPYC).", "HSE06 single point, 3 runs (cell with vacuum): from 34 s (27 atoms, 6 k-points) to 2.3 min (54 atoms, 6 k-points) on 16 vCPUs (Intel Xeon), summing to 3.8 min.", "Together these used 4.2 vCPU-hours.", "These runs were for 3 cuts of its faces together."]}}